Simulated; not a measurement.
{"formula": "HgBeTe2", "space_group": "Cm", "property": "Seebeck coefficient against doping and temperature", "of": {"carriers": "electrons"}, "method": {"name": "Boltzmann equation at a constant relaxation time, on r²SCAN's bands with spin–orbit coupling and without rVV10", "program": "The DFT code and BoltzTraP2 26.3.1", "known_error": "In our tests on 18 doped crystals with gaps under 1 eV in r²SCAN, it missed 76 measured coefficients by 24 μV/K in the median, and nine in ten by under 100."}, "notes": ["BoltzTraP2 interpolated the bands from 482 k-points that symmetry leaves distinct, and misses further points near the edges by about 2 meV.", "Each mass is that of one parabolic band with as many electrons and the same conductivity or Seebeck coefficient. Those are of the electrons alone, and count the undoped crystal's own among them.", "The values without an axis are for grains of all orientations side by side. In so low a symmetry the axes are the conductivity's principal ones, which are found anew at each doping and temperature.", "While one sign of carrier conducts, the coefficient depends on how the relaxation time changes with energy, and not on its length. The second set of values has scattering in proportion to the density of states, which in doped crystals missed measurements by more, nearly always falling short, and sometimes had the wrong sign.", "The highest power factor is sought among the dopings of 10¹⁷ to 10²¹ per cm³ that give the coefficient the carriers' own sign, and leave the Fermi level within 0.5 eV of the gap.", "Doping only moves the Fermi level in the static crystal's bands, which is crude at 10²¹ per cm³. Phonon drag and polarons are left out, and whether the crystal can be so doped or so heated isn't calculated.", "The remaining notes are on the crystal's structure and ground state.", "Without spin–orbit coupling, a narrow gap in r²SCAN+rVV10 of a compound of Sb, Te, Hg or Tl can be too wide as well as too narrow.", "With spin–orbit coupling a gap in r²SCAN+rVV10 is usually too narrow, so it needn't be nearer the real one than the gap without."], "caution": "Some of these results are doubtful; see the notes after them.", "structure": {"cell": {"a": 14.12, "b": 4.239, "c": 7.535, "beta": 98.85}, "sites": [["Hg", "2a", 0, 0, 0], ["Hg", "2a", 0.2409, 0, 0.722], ["Be", "2a", 0.4896, 0, 0.47], ["Be", "2a", 0.7483, 0, 0.2392], ["Te", "2a", 0.2015, 0, 0.0754], ["Te", "2a", 0.4415, 0, 0.7651], ["Te", "2a", 0.6643, 0, 0.5006], ["Te", "2a", 0.9237, 0, 0.3214]], "relaxed_in": "r²SCAN+rVV10", "starting_structure": "a calculated one from the Alexandria database"}, "values": {"net_doping_per_cm3": [1e+18, 1e+19, 1e+20, 1e+21], "seebeck_coefficient_microvolt_per_K": {"300 K": [-464, -286, -136, -38], "600 K": [-598, -402, -218, -73], "900 K": [-638, -461, -269, -103]}, "seebeck_coefficient_with_scattering_by_density_of_states_microvolt_per_K": {"300 K": [-264, -95, -58, -19], "600 K": [-438, -248, -115, -37], "900 K": [-489, -340, -172, -55]}, "seebeck_coefficient_by_axis_microvolt_per_K": {"best conducting": {"300 K": [-485, -300, -137, -36], "600 K": [-601, -404, -217, -70], "900 K": [-650, -460, -267, -100]}, "second": {"300 K": [-456, -281, -140, -39], "600 K": [-601, -405, -222, -75], "900 K": [-620, -465, -273, -104]}, "third": {"300 K": [-391, -222, -104, -46], "600 K": [-560, -367, -201, -85], "900 K": [-609, -452, -268, -118]}}, "conductivity_over_relaxation_time_1e18_per_ohm_m_s": {"300 K": [0.095, 0.89, 7.7, 62], "600 K": [0.076, 0.76, 7.2, 60], "900 K": [0.071, 0.68, 6.7, 57]}, "conductivity_over_relaxation_time_by_axis_1e18_per_ohm_m_s": {"best conducting": {"300 K": [0.16, 1.6, 15, 110], "600 K": [0.14, 1.4, 14, 110], "900 K": [0.13, 1.3, 12, 100]}, "second": {"300 K": [0.087, 0.8, 6.8, 60], "600 K": [0.069, 0.69, 6.6, 58], "900 K": [0.066, 0.63, 6.2, 55]}, "third": {"300 K": [0.036, 0.29, 1.7, 13], "600 K": [0.018, 0.18, 1.5, 13], "900 K": [0.015, 0.15, 1.4, 12]}}, "undoped_seebeck_coefficient_microvolt_per_K": {"600 K": -56, "900 K": -89}, "undoped_seebeck_coefficient_with_scattering_by_density_of_states_microvolt_per_K": {"600 K": 328, "900 K": 238}, "undoped_seebeck_coefficient_by_axis_microvolt_per_K": {"best conducting": {"600 K": 341, "900 K": 188}, "second": {"600 K": -574, "900 K": -444}, "third": {"600 K": 135, "900 K": 136}}, "undoped_conductivity_over_relaxation_time_1e18_per_ohm_m_s": {"600 K": 0.00031, "900 K": 0.016}, "undoped_conductivity_over_relaxation_time_by_axis_1e18_per_ohm_m_s": {"best conducting": {"600 K": 0.00045, "900 K": 0.022}, "second": {"600 K": 0.00038, "900 K": 0.02}, "third": {"600 K": 9.5e-05, "900 K": 0.0048}}, "undoped_carriers_of_each_sign_per_cm3": {"600 K": 2000000000000000.0, "900 K": 1.2e+17}, "fermi_level_above_the_conduction_band_bottom_eV": {"300 K": [-0.05, 0.02, 0.1, 0.31], "600 K": [-0.19, -0.07, 0.06, 0.3], "900 K": [-0.36, -0.18, 0.01, 0.28]}, "conductivity_mass_in_electron_masses": {"300 K": [0.3, 0.32, 0.37, 0.45], "600 K": [0.37, 0.37, 0.39, 0.47], "900 K": [0.41, 0.41, 0.42, 0.49]}, "seebeck_mass_in_electron_masses": {"300 K": [0.8, 0.91, 1.1, 1.3], "600 K": [1.1, 1.1, 1.2, 1.3], "900 K": [1.2, 1.2, 1.2, 1.2]}, "highest_power_factor_over_relaxation_time_1e10_W_per_m_K2_s": {"300 K": 14, "600 K": 41, "900 K": 67}, "doping_at_that_power_factor_per_cm3": {"300 K": 2e+20, "600 K": 3e+20, "900 K": 5e+20}, "seebeck_coefficient_at_that_power_factor_microvolt_per_K": {"300 K": -113, "600 K": -136, "900 K": -150}, "gap_of_these_bands_eV": 0.98}, "ground_state": {"method": "r²SCAN+rVV10", "program": "dft", "energy_above_hull_meV_per_atom": 35, "magnetic_order": "none"}, "notes_on_the_results": {"notes": ["The undoped crystal's own electrons and holes change the coefficient by 10 μV/K or more up to 10¹⁸ per cm³ at 900 K, and the second set's often at heavier doping and lower temperature too. Those values hang on the gap, and on giving electrons and holes the same relaxation time. r²SCAN usually makes a gap too narrow. HSE06 gives these bands a gap of 1.37 eV.", "The bands have a gap of 0.98 eV, against a gap of 1.17 eV without spin–orbit coupling.", "Within 0.3 eV of their bottom, the conduction bands have minima at Γ (one valley), at the zone-boundary point k = (0.5, 0.5, −0.5) (2 valleys, 0.05 eV higher), at the zone-boundary point k = (1, 0, 0) (one valley, 0.07 eV higher), at the zone-boundary point k = (0.5, 0.5, −0.5) (2 valleys, 0.16 eV higher) and further off at other points. Here k is in the reciprocal axes of the conventional cell. Valleys with a barrier of under 15 meV between them count as one.", "The undoped values hang on the gap, and the coefficient above all on the assumption that electrons and holes have the same relaxation time. At 600 and 900 K the two sets disagree even in its sign, so the bands alone don't settle it. At 600 K they hold only for a perfect crystal, since a real one's defects can outnumber so few carriers. At 300 K the gap is too wide for the sums to give them."]}, "run_times": {"this_property": ["r²SCAN single point, 2 runs (8 atoms): 12 s (48 k-points) and 28 s (200 k-points) on 4 vCPUs (Intel Xeon).", "r²SCAN single point with band energies, 2 runs (8 atoms, 48 k-points): 31 s (bands at 97 k-points) and 39 s (bands at 17 k-points) on 4 vCPUs (Intel Xeon).", "r²SCAN+SOC single point with band energies, 4 runs (8 atoms, 48 k-points): from 18 s (bands at 30 k-points) to 3.7 min (bands at 240 k-points) on 16 vCPUs (Intel Xeon), summing to 5.5 min.", "BoltzTraP2, band interpolation and Boltzmann transport (8 atoms, 14 bands, 482 irreducible k-points): 31 s on 4 vCPUs (Intel Xeon).", "BoltzTraP2, band interpolation and search for valleys (8 atoms, 14 bands, 482 irreducible k-points): 24 s on 4 vCPUs (Intel Xeon).", "Together these used 99 vCPU-minutes."]}}